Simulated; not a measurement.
{"formula": "BiRhTiO6", "space_group": "P312", "property": "orbital make-up of the electronic states", "method": {"name": "r²SCAN, with Löwdin's projections of the states", "program": "our DFT code", "known_error": "In our tests on 61 crystals, our DFT code and VASP agreed within 0.05 eV on a centre and 1 point on a share nine times in ten, but another choice of orbitals often changes a share by 10 to 60% of itself, and typically moves a centre by 0.1 eV, or by 0.3 for an early metal's d and 0.7 for a metal's p."}, "notes": ["Our DFT code projects the states on free atoms' orbitals, made orthogonal by Löwdin's method, and our own script averages over energy, so counts and shares are approximate.", "A shell's centre is the mean energy of the middle 80% of its filled states, over all its element's atoms, and its marks are the means around their 10% and 90% points. Its count includes its share of the bonds, so a formally empty shell has one too.", "What a shell has below the lowest energy that is counted, as in the 2s bands of N, O and F, is left out, so its count can be short.", "Energies are from the Fermi level, and states are counted down to −12 eV, or −17 for Bi 6s. A shell may have gaps between its marks, so its centre is a mean and needn't be a level. Weight in a distant band can pull a mark far out, and the centre too.", "Densities of states are of both spins, and are converged to about 5%, except beside narrow peaks and in dips. Those at the Fermi level are averaged over about 0.1 eV, so beside a steep edge they take in its tail.", "The rest of the states lies in shells that aren't named, such as most elements' outer s, or in no orbital, as between the atoms. Most metals' empty p shells aren't projected on, so their neighbours' counts and shares take in part of that weight.", "These states are calculated without spin–orbit coupling, which would split Bi 6p."], "values": {"filled_shells": {"Bi 6s": {"electrons_per_atom": 1.4, "centre_eV": -9.09, "lower_mark_eV": -10.4, "upper_mark_eV": -1.5}, "Bi 6p": {"electrons_per_atom": 1.1, "centre_eV": -5.26, "lower_mark_eV": -6.5, "upper_mark_eV": -2.1}, "Rh 4d": {"electrons_per_atom": 7.0, "centre_eV": -3.15, "lower_mark_eV": -6.2, "upper_mark_eV": -0.2}, "Ti 3d": {"electrons_per_atom": 1.9, "centre_eV": -4.23, "lower_mark_eV": -6.1, "upper_mark_eV": -1.6}, "O 2p": {"electrons_per_atom": 4.9, "centre_eV": -3.61, "lower_mark_eV": -6.1, "upper_mark_eV": -1.3}}, "states_at_the_fermi_level_per_eV_per_atom": 0.28, "mean_states_per_eV_per_atom_in_ranges_from_the_fermi_level": {"−1.5 to 0 eV": 0.43, "−0.3 to 0 eV": 0.75, "0 to 0.3 eV": 0.17, "0 to 1.5 eV": 0.15}, "shares_at_the_fermi_level_percent": {"O 2p": 48, "Rh 4d": 44, "Ti 3d": 3, "Bi 6s": 2, "the rest": 2}, "states_at_the_fermi_level_per_eV_per_atom_of_its_element": {"Bi 6s": 0.047, "Bi 6p": 0.012, "Rh 4d": 1.11, "Ti 3d": 0.076, "O 2p": 0.2}}, "structure": {"cell": {"a": 5.068, "c": 4.763}, "sites": [["Bi", "1a", 0, 0, 0], ["Rh", "1d", "1/3", "2/3", 0.5], ["Ti", "1f", "2/3", "1/3", 0.5], ["O", "6l", 0.3571, 0.0052, 0.73]], "relaxed_in": "r²SCAN", "starting_structure": "a calculated one from the Alexandria database"}, "ground_state": {"method": "r²SCAN", "program": "our DFT code", "energy_above_hull_meV_per_atom": 82, "magnetic_order": "none"}, "notes_on_the_results": {"notes": ["Within 1.5 eV of the Fermi level the density of states, per eV and atom and averaged over about 0.1 eV, is highest (0.89) at −0.15 eV. It stays above half of that from −0.72 to −0.03 eV. Within 1.5 eV of the Fermi level it is lowest (0.000) at the upper end of that range."]}, "run_times": {"this_property": ["Our DFT code, r²SCAN single point with density of states (9 atoms, 8×8×8 k-mesh, 3,150-point k-mesh for the density of states): 21 s on 16 vCPUs (AMD EPYC)."]}}